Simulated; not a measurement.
{"formula": "Nb3Au2", "space_group": "I4/mmm", "property": "optical response and colour of a metal", "method": {"name": "r²SCAN", "program": "dft", "known_error": "In our tests on 21 metals, its reflectance near 633 nm missed the measured one by 4 percentage points in the median, but by 19 to 28 in copper, TiN and AuAl₂, and in an earlier test by 38 in VN."}, "notes": ["The spectrum is that of independent particles, without local fields or spin–orbit coupling. The free electrons' damping isn't calculated, but taken as 0.1 eV. The transitions between bands are smeared by 0.1 eV, and their lifetimes, which would smooth peaks and dips, are left out.", "A reflectance is a flat surface's at normal incidence, and the colour is that of its mirror reflection in daylight. They and ε are means over polarisations. The film is free-standing and has that mean ε, and the sunlight is AM1.5G. The sphere is far smaller than the wavelength, and a value for a range is a mean over photon energy. The dip is the lowest clear local minimum from 390 to 750 nm, and its place is only rough.", "r²SCAN puts the filled d bands of Au too high, so any transitions from them begin too low, in a true metal by some tenths of an eV.", "The lowest plasmon is taken as the first energy at which ε₁ rises through zero with an ε₂ under 2, or under 5 if that zero is sharp. The strongest peak of energy loss can lie far higher. Over 8 eV ε₁ often grazes zero, so the plasmon can be many eV wide, and another zero could have counted. Its energy hasn't been tested against measurement."], "values": {"unscreened_plasma_energy_of_free_electrons_eV": 4.25, "least_unscreened_plasma_energy_over_polarisations_eV": 3.61, "polarisation_of_plasmon_and_onset": "across c", "lowest_plasmon_eV": 11.97, "interband_onset_eV": null, "reflectance_percent": {"450 nm": 57, "550 nm": 57, "633 nm": 54, "650 nm": 54}, "permittivity_at_633_nm": {"ε1": 8.7, "ε2": 26}, "dip_in_reflectance": {"wavelength_nm": 650, "reflectance_percent": 54}, "interband_ε2": {"0.5 eV": 43, "0.75 eV": 44, "1 eV": 36, "1.25 eV": 32, "1.5 eV": 31, "2 eV": 26, "3 eV": 20, "5 eV": 11}, "colour_CIELAB": {"L*": 80, "a*": -3, "b*": 0, "C*": 3}, "sunlight_absorbed_by_an_opaque_piece_percent": 42, "daylight_through_a_10_nm_film_percent": 15, "width_of_hyperbolic_range_eV": 0.0, "absorption_of_a_small_sphere_in_water_um2_per_um3": {"400 to 700 nm": 10, "700 to 1350 nm": 4.1}, "mean_interband_ε2_from_800_to_2500_nm": 37}, "structure": {"cell": {"a": 3.403, "c": 15.275}, "sites": [["Nb", "2a", 0, 0, 0], ["Nb", "4e", 0, 0, 0.3999], ["Au", "4e", 0, 0, 0.1995]], "relaxed_in": "r²SCAN", "starting_structure": "a measured one from the Crystallography Open Database"}, "ground_state": {"method": "r²SCAN", "program": "dft", "energy_above_hull_meV_per_atom": 0, "magnetic_order": "none"}, "notes_on_the_results": {"notes": ["The free electrons' plasma energy is 4.25 eV (4.5 across c and 3.6 along c). The plasmon is given for light polarised across c, where the crystal conducts best. That polarisation's ε₁ first rises through zero at 0.71 eV, but with an ε₂ of 42 that is too damped to count as a plasmon. The lowest zero that is sharp, or has little loss, is the plasmon at 11.97 eV.", "For light polarised across c, the ε₂ of the transitions between bands is already over 1 at 0.3 eV, the lowest energy that is looked at, so no onset is given. A clear window, in which it stays under 1 just above the plasmon, is looked for only where the plasmon lies under 5 eV.", "The absorption of a small sphere of it in water has no strong, clear peak between 0.5 and 5 eV, but rises to 45 μm² per μm³ by 5 eV. The sphere's plasmon needs ε₁ near −3.5 and a small ε₂.", "From 3.09 eV to 3.66 eV, ε₁ is negative for one polarisation and positive for another, and that is the widest of several such stretches. But to count as hyperbolic it has to be larger in size than ε₂ in both, and no such range is 0.05 eV wide. Within that stretch it comes nearest at 3.49 eV, where ε is −3.3 + 20i across c and 3.3 + 20i along c."]}, "run_times": {"this_property": ["r²SCAN single point with independent-particle optics (5 atoms, 675 k-points, 42 empty bands): 8.3 min on 4 vCPUs (Intel Xeon)."]}}